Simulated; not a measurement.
{"formula": "YTiGe", "space_group": "P4/nmm", "property": "surface energy and work function", "of": {"face": "(1 0 1)", "termination": "half a plane of Ge, with Ti at 0.86 Å beneath it as cut"}, "method": {"name": "r²SCAN on a slab", "program": "dft", "known_error": "In our r²SCAN tests on four faces of Fe and Ni, work functions were 0.25 to 1.0 eV too low, and Fe's mean surface energy matched measurement; other magnets' are untested."}, "notes": ["The slab was started in the crystal's magnetic order, and no other was tried at the face.", "The surface stress is rough: in our test on one face of a metal, it went from 0.8 to 1.9 N/m with the mesh and the thickness.", "The moments are sizes, for each element's outermost atoms, however deep those lie. Each is within a sphere whose radius is about 0.4 of its atom's shortest bond, so a change in that bond at the face changes the value by that alone.", "The cut leaves half of one plane on each side, and a face that ends in a whole plane can have very different values.", "The slab is bare and stoichiometric. A learned potential (PET-OMat) chose its cut and starting positions, from which r²SCAN relaxed it. A reconstruction may have been missed, and no other thickness was tried.", "The remaining notes are on the crystal's structure and ground state.", "r²SCAN can give a metal moments that are too large, or that the real one lacks, and can choose the wrong order."], "caution": "The crystal's structure or ground state is in some doubt; see the notes after the results.", "structure": {"origin_choice": 2, "cell": {"a": 4.044, "c": 7.738}, "sites": [["Y", "2c", 0.25, 0.25, 0.3481], ["Ti", "2a", 0.75, 0.25, 0], ["Ge", "2c", 0.25, 0.25, 0.7594]], "relaxed_in": "r²SCAN", "starting_structure": "a measured one from the Crystallography Open Database", "slab": {"atoms": 18, "thickness_A": 10.8, "surface_cell": {"a": 4.04, "b": 8.73, "gamma": 90.0}}}, "values": {"surface_energy_J_per_m2": 1.67, "work_function_eV": 4.48, "tensile_surface_stress_averaged_over_directions_N_per_m": 0.6, "outer_atoms_move_out_from_slab_middle_A": {"Ge": -0.18}, "moment_within_spheres_of_topmost_atoms_μB": {"Ti": 0.62}, "their_moment_within_spheres_in_the_crystal_μB": {"Ti": 0.74}}, "ground_state": {"method": "r²SCAN", "program": "dft", "energy_above_hull_meV_per_atom": 0, "magnetic_order": "ferromagnetic", "kind_of_order_is_decided_in_this_method": false}, "notes_on_the_results": {"notes": ["The cut breaks 17.0 Y–Ge (2.98 to 3.18 Å), 5.7 Ti–Ge (2.75 Å), 5.7 Ti–Ti (2.86 Å), 5.7 Y–Ti (3.37 Å) and 5.7 Y–Y (3.70 Å) bonds per nm², for the two new faces together.", "Another cut of this face gives 1.7 J/m², as the mean of its two sides.", "The remaining notes are on the crystal's structure and ground state.", "The magnetic order is undecided, since the lowest states are too close to rank with confidence."]}, "run_times": {"this_property": ["The learned potential PET-OMat, first guess at the structure, which DFT may not use (6 atoms): 12 s on 4 vCPUs (AMD EPYC).", "The learned potential PET-OMat, screening and relaxations of candidate slabs, 3 runs (at most 96 atoms): from 24 s (1 face) to 51 s (12 faces) on 16 vCPUs, summing to 1.8 min.", "r²SCAN relaxation in a fixed cell, 4 runs (spin-polarised, cell with vacuum): from 15 s (12 atoms, 81 k-points, 4 steps) to 89 s (18 atoms, 45 k-points, 5 steps) on 16 vCPUs (AMD EPYC), summing to 3.3 min.", "r²SCAN single point, 7 runs (spin-polarised): from 14 s (6 atoms, 1,764 k-points) to 97 s (18 atoms, 98 k-points, cell with vacuum) on 16 vCPUs (AMD EPYC), summing to 5.1 min.", "Together these used 2.7 vCPU-hours.", "These runs were for 4 cuts of its faces together."]}}